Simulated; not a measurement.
{"formula": "Sr2MgRh4Bi3", "space_group": "P-4m2", "property": "plasma frequency and Fermi velocity", "method": {"name": "r²SCAN", "program": "The DFT code and BoltzTraP2 26.3.1", "known_error": "In our tests on 28 metals, its plasma frequencies missed the measured ones by 13% in the median and were mostly too high, most of all in the magnets Fe and FeSn, at 1.7 and 2.6 times the measured."}, "notes": ["BoltzTraP2 interpolated the bands from 594 irreducible k-points. The sums over the Fermi surface are at 300 K, without spin–orbit coupling. The plasma frequency is Drude's, unscreened. All electrons are taken to have one mean free path λ, which isn't calculated. Correlations that make electrons heavier are left out."], "values": {"plasma_frequency_eV": 3.4, "rms_fermi_velocity_1e5_m_per_s": 4.15, "resistivity_times_mean_free_path_1e-16_ohm_m2": 19.6, "lowest_plasma_frequency_eV": 3.02, "highest_plasma_frequency_eV": 3.57, "resistivity_times_mean_free_path_along_best_axis_1e-16_ohm_m2": 16.9, "resistivity_times_mean_free_path_along_worst_axis_1e-16_ohm_m2": 28.6}, "structure": {"cell": {"a": 4.49, "c": 11.392}, "sites": [["Sr", "2g", 0, 0.5, 0.2489], ["Mg", "1a", 0, 0, 0], ["Rh", "1c", 0.5, 0.5, 0.5], ["Rh", "1d", 0, 0, 0.5], ["Rh", "2g", 0, 0.5, 0.868], ["Bi", "1b", 0.5, 0.5, 0], ["Bi", "2g", 0, 0.5, 0.6328]], "relaxed_in": "r²SCAN", "starting_structure": "a calculated one from the Alexandria database"}, "ground_state": {"method": "r²SCAN", "program": "dft", "energy_above_hull_meV_per_atom": 62, "magnetic_order": "none"}, "notes_on_the_results": {"notes": ["The plasma frequency is 3.57 eV in the ab plane and 3.02 along c, with a root mean square of 3.40. On their own k-mesh, these sums have 0.59 states per eV and atom at the Fermi level.", "The resistivity times λ is 16.9 × 10⁻¹⁶ Ω m² in the ab plane and 28.6 along c, with a harmonic mean of 19.6."]}, "run_times": {"this_property": ["r²SCAN single point with band energies (10 atoms, 196 k-points, bands at 45 k-points): 30 s on 4 vCPUs (AMD EPYC).", "r²SCAN single point with band energies, 6 runs (10 atoms, 196 k-points): from 13 s (bands at 105 k-points) to 51 s (bands at 320 k-points) on 16 vCPUs (AMD EPYC), summing to 2.8 min.", "BoltzTraP2, band interpolation and Boltzmann transport, 4 runs (10 atoms, 9 bands): from 3 s (45 irreducible k-points) to 5 s (594 irreducible k-points) on 4 vCPUs (Intel Xeon), summing to 14 s.", "Together these used 47 vCPU-minutes."]}}